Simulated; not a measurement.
{"formula": "NdB6", "space_group": "Pm-3m", "property": "the elastic constants, and the bulk, shear and Young's moduli, in a hybrid", "method": {"name": "small strains in a hybrid, starting from the crystal as relaxed in PBE0", "program": "dft", "run_in": "PBE0", "as_run": ["The DFT code strained the relaxed crystal in PBE0. Its stresses are corrected for a coarse k-mesh by runs of r²SCAN. r²SCAN has next to no gap there, so that correction is rough. With unscreened exchange a metal's shear constants may be further off."], "in_general": "The crystal is strained slightly along each independent direction, in the hybrid that relaxed it and its own magnetic order. Each cell's atoms are relaxed on a coarse k-mesh, and r²SCAN's change of stress on a fine one corrects for that, except in a magnetic or correlated insulator, or where a strain nearly closes r²SCAN's gap. The moduli are Hill's means at 0 K. The DFT code relaxes the crystal and each strained cell's atoms, and gives the stresses. Our own scripts combine them and fit the constants.", "caveats": ["Those differ slightly, which adds to the error of any difference between the runs, and can by itself fail a check.", "Our PAW files hold the 4f electrons of Nd in the core, as those of a trivalent ion, so its 4f moments and levels are left out unless a method treats that shell by name."]}, "caution": "Some of these results are doubtful; see the notes after them.", "structure": {"cell": {"a": 4.118}, "sites": [["Nd", "1a", 0, 0, 0], ["B", "6f", 0.2003, 0.5, 0.5]], "relaxed_in": "PBE0", "starting_structure": "a measured one from the Crystallography Open Database"}, "values": {"bulk_modulus_in_GPa": 184, "shear_modulus_in_GPa": 111, "Young's_modulus_in_GPa": 278}, "notes_on_the_results": {"notes": ["The DFT code strained the relaxed crystal in PBE0. Its stresses are corrected for a coarse k-mesh by runs of r²SCAN. r²SCAN has next to no gap there, so that correction is rough. With unscreened exchange a metal's shear constants may be further off.", "Elastic constants in GPa (atoms relaxed under strains of about 2%): C₁₁ = 489, C₁₂ = 30.7, C₄₄ = 65.3.", "A polycrystal, by Hill's mean: bulk modulus 184 GPa, shear modulus 111 GPa, Young's modulus 278 GPa, Poisson's ratio 0.25. The crystal is so anisotropic that the mean is only a rough guide, since Reuss's and Voigt's bounds put the shear modulus between 91.5 and 131 GPa.", "With 500 k-points on the coarse mesh in place of 256, the bulk and shear moduli are 184 and 113 GPa, and single strains' stiffnesses move by up to 4%.", "Held at the hybrid's lattice and not its own, and with its atoms relaxed, r²SCAN gives a bulk modulus of 187 GPa and a shear modulus of 121 GPa."], "on_the_method": {"caveats": ["With 500 k-points on the coarse mesh in place of 256, the bulk and shear moduli are 184 and 113 GPa, and single strains' stiffnesses move by up to 4%."]}}, "run_times": {"this_calculation": ["r²SCAN relaxation in a fixed cell for the elastic constants, 3 runs (7 atoms, 17×17×17 k-mesh): from 6 s (3 steps) to 47 s (5 steps) on 16 vCPUs, summing to 74 s.", "PBE0 relaxation in a fixed cell for the elastic constants, 2 runs (7 atoms, 256 k-points): 70 s (5 steps) and 72 s (4 steps) on 16 vCPUs.", "r²SCAN single point for the elastic constants, 4 runs (7 atoms): from 6 s (256 k-points) to 7 s (500 k-points) on 4 vCPUs (AMD EPYC), summing to 26 s.", "r²SCAN single point for the elastic constants, 2 runs (7 atoms, 17×17×17 k-mesh): 5 to 6 s each on 16 vCPUs (AMD EPYC).", "PBE0 single point for the elastic constants, 2 runs (7 atoms, 500 k-points): 30 to 51 s each on 16 vCPUs.", "Together these used 84 vCPU-minutes."]}}